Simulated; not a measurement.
{"formula": "Tl2Cd(CO3)2", "space_group": "R-3m", "property": "refractive index and optical absorption", "method": {"name": "r²SCAN+rVV10 by independent particles, moved to HSE06's gap, without excitons, local fields, phonons or spin–orbit coupling", "program": "dft", "known_error": "In our tests on 54 crystals with direct gaps over 1.2 eV, it missed the refractive index measured below the gap by 3% on average, while Abbe numbers were about a quarter too high, and absorption near the edge was often only half the measured."}, "notes": ["Local fields, which are strong in a molecule or a molecular ion, would lower the index most along its bonds, and can halve the birefringence, though they hardly changed a carbonate's. If p, d or f levels of Tl form a band edge, spin–orbit coupling mixes them, which can brighten a weak or forbidden transition, though not one that parity forbids.", "The remaining notes are on the crystal's structure and ground state.", "The gap in r²SCAN+rVV10 is typically 20 to 30% too narrow, by our tests."], "caution": "Some of these results are doubtful; see the notes after them.", "structure": {"cell": {"a": 5.354, "c": 18.964}, "sites": [["Tl", "6c", 0, 0, 0.2096], ["Cd", "3a", 0, 0, 0], ["C", "6c", 0, 0, 0.4041], ["O", "18h", 0.1388, 0.8612, 0.5941]], "relaxed_in": "r²SCAN+rVV10", "starting_structure": "a calculated one from the Alexandria database"}, "values": {"refractive_index_at_long_wavelengths": 1.94, "electronic_permittivity": 3.78, "refractive_index_at_589_nm": 1.99, "refractive_index_at_589_nm_by_polarisation": {"across c": 2.06, "along c": 1.84}, "birefringence_at_long_wavelengths": 0.202, "birefringence_at_589_nm": 0.22, "abbe_number": 29, "onset_of_direct_absorption_at_1_per_μm_eV": 5.39, "onset_above_band_gap_eV": 0.89, "onset_of_direct_absorption_at_10_per_μm_eV": 5.43, "direct_absorption_at_589_nm_per_μm": 0, "efficiency_of_an_ideal_solar_cell_0.5_μm_thick_by_direct_absorption_percent": 0.0}, "ground_state": {"method": "r²SCAN+rVV10", "program": "dft", "energy_above_hull_meV_per_atom": 28, "magnetic_order": "none"}, "notes_on_the_results": {"notes": ["Every transition is moved up by 1.25 eV, which makes the least direct gap 4.81 eV, as in HSE06. The band gap in HSE06 is 4.50 eV, and without phonons nothing is absorbed between the two.", "The transition across r²SCAN+rVV10's least direct gap, at Γ, is forbidden or nearly so: its Kane energy 2|p|²/m is under 0.01 eV. The first transition at that point whose mean Kane energy is 1 eV or more lies 1.77 eV higher.", "Direct absorption that is under 1 per μm, but can still matter in a thick piece, begins at the least direct gap of 4.81 eV.", "The polarisations' onsets lie close together: their spread, from where one reaches 1 per μm to where all do, is 0.02 eV.", "Up to 12 eV, the mean ε₂, smoothed by 0.1 eV, has 5 peaks, of which the lowest in energy and the most prominent are 4.7 at 5.8 eV, 4.9 at 6.8 eV, 4.0 at 8.6 eV and 3.5 at 10.4 eV.", "Spin–orbit coupling, which is left out, narrows the least direct gap by 0.14 eV, and may move the onsets by as much.", "The onsets share the error of HSE06's gap. In our tests on crystals other than halides to which it gave 4 to 6 eV, HSE06 missed 14 measured band gaps by 0.4 eV on average, nearly always too narrow, and 28 edges of absorption by as much, either way.", "The remaining notes are on the crystal's structure and ground state.", "The crystal's strongest bonds, judged by their lengths, formed layers before its relaxation, and now form a three-dimensional network."]}, "run_times": {"this_property": ["HSE06 single point with band energies (11 atoms, 36 k-points, bands at 4 k-points): 17 s on 16 vCPUs (Intel Xeon).", "r²SCAN+rVV10 single point with independent-particle optics (11 atoms, 128 k-points, 79 bands, k·p interpolation between the k-points): 32 s on 4 vCPUs (Intel Xeon).", "r²SCAN+rVV10 single point with independent-particle optics (11 atoms, 128 k-points, 1 k-point for the optics, 20 empty bands): 18 s on 4 vCPUs (Intel Xeon).", "Together these used 7.9 vCPU-minutes."]}}